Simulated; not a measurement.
{"material": "amorphous Ge₁₁Si₅Te₆₈Se₁₆", "family": "infrared chalcogenide glasses", "design": {"base": "Te", "second": "Ge", "second_percent": 11, "third": "Se", "third_percent": 16, "fourth": "Si", "fourth_percent": 5}, "nominal_atomic_percent": {"Ge": 11.0, "Se": 16.0, "Si": 5.0, "Te": 68.0}, "method": "A learned potential (a NEP) cooled 6 melts of about 100 atoms (starting temperature 1200 K) at 0.7 K/ps, under 0.3 GPa, and another, PET-MAD, annealed them. r²SCAN+rVV10 then relaxed each glass's atoms and volume at 0 K. The melts were cooled under a load, which was chosen to bring six trial glasses near their measured densities. So fast a quench leaves more disorder than a real glass has, and the composition may really crystallise or unmix. VASP then calculated the cells in r²SCAN+rVV10 at one k-point, without spin. A cell counts as relaxed if no force is over 0.15 eV/Å. A learned potential proposes how the ions follow a strain or a field, and directions in which it slides are pinned. That can leave one cell's modulus a fifth too high. The moduli are Voigt's averages, an upper bound. Neighbours are counted within 0.4 Å of the sum of their covalent radii but not across four-membered rings, and their means are over the atoms. The mean bond length averages each kind of bond's median. The formation energy is from the elements' crystals and molecules, whose runs had their own cutoff and k-meshes, with no correction. The electrons' responses are plain r²SCAN's. The spectrum is of independent electrons on a finer mesh, with the empty bands raised by HSE06's shift. Tauc's line is fitted where α is 100,000 to 400,000 per cm. The index is at 1550 nm, from that spectrum alone. The index leaves out the defects' absorption, below the Tauc gap or under 0.25 eV in r²SCAN. A nearly gapless cell's index can be a fifth from the others'.", "check_against_measurements": {"summary": "Against measurements on chalcogenide films and glasses, this method's mean error, and its root-mean-square error in a change, were: density 3% low and 4% (32 cases, and 1 with no value); Young's modulus 14% low and 20% (32 cases); index 7% high and 11% (18 cases); dielectric constant κ 4% high and 24% (8 cases, and 2 with no value); Tauc gap 22% low and 29% (27 cases). Over amorphous materials of all sorts, they were 1% high and 2% for 50 bond lengths, and 1% high and 13% for 53 coordination numbers. Between like materials the Tauc gap did no better than predicting no change. There were too few cases to judge dielectric constant κ. No formation energy or thermal conductivity was compared.", "properties": {"density": {"bar": "met", "least_change_taken_as_resolved": "10%"}, "Young's modulus": {"bar": "missed, with an error in a change of 20%, against a bar of 13% and 44% for predicting no change", "least_change_taken_as_resolved": "22%"}, "refractive index": {"bar": "missed, with an error in a change of 11%, against a bar of 3.5% and 22% for predicting no change", "least_change_taken_as_resolved": "13%"}, "mean bond length": {"bar": "missed, with an error in a change of 2.7% among films, against a bar of 2% and 22% for predicting no change", "least_change_taken_as_resolved": "4%"}, "mean coordination number": {"bar": "missed, with an error in a change of 13% (15% among films), against a bar of 10% and 69% for predicting no change", "least_change_taken_as_resolved": "17%"}}, "failed": {"Tauc gap, between like materials": "an error in a change of 29%, against a bar of 9% and 24% for predicting no change"}}, "remarks": ["Tauc's line is fitted to the cells' mean r²SCAN spectrum of independent electrons, raised by that much, where α is 100,000 to 400,000 cm⁻¹."], "density_g_per_cm3": {"mean": 5.171, "standard_error": 0.027, "cells": 6}, "youngs_modulus_gpa": {"mean": 17.916, "standard_error": 0.624, "cells": 6}, "refractive_index": {"mean": 4.062, "standard_error": 0.119, "cells": 4}, "static_dielectric_constant": {"mean": 22.199, "standard_error": 0.232, "cells": 2}, "tauc_gap_ev": {"mean": 0.731, "standard_error": 0.041, "cells": 4}, "mean_coordination": {"mean": 2.407, "standard_error": 0.031, "cells": 6}, "mean_bond_length_angstrom": {"mean": 2.637, "standard_error": 0.006, "cells": 6}, "formation_energy_ev_per_atom": {"mean": 0.006, "standard_error": 0.003, "cells": 6}, "reuss_lower_bound_on_youngs_modulus_gpa": 16.58, "neighbours": {"Ge": {"Ge": {"number": 0.061, "median_distance_angstrom": 2.496}, "Se": {"number": 1.394, "median_distance_angstrom": 2.391}, "Te": {"number": 2.485, "median_distance_angstrom": 2.624}}, "Se": {"Ge": {"number": 0.958, "median_distance_angstrom": 2.391}, "Si": {"number": 0.844, "median_distance_angstrom": 2.293}, "Te": {"number": 0.188, "median_distance_angstrom": 2.608}}, "Si": {"Ge": {"number": 0.033, "median_distance_angstrom": 2.405}, "Se": {"number": 2.7, "median_distance_angstrom": 2.293}, "Te": {"number": 1.267, "median_distance_angstrom": 2.536}}, "Te": {"Ge": {"number": 0.402, "median_distance_angstrom": 2.624}, "Se": {"number": 0.044, "median_distance_angstrom": 2.608}, "Si": {"number": 0.093, "median_distance_angstrom": 2.536}, "Te": {"number": 1.598, "median_distance_angstrom": 2.814}}}, "spectrum": {"note": "Near and below the gap it includes the defect states that so fast a quench leaves.", "photon_energy_ev": [0.2, 0.7, 1.2, 1.7, 2.2, 2.7, 3.2, 3.7], "epsilon_2": [0.0, 3.365, 5.787, 10.801, 13.43, 14.336, 12.98, 9.709]}, "notes_on_the_results": {"remarks": ["Cell 1 gave no response to a field. Its gap in r²SCAN is under 0.25 eV, which is too narrow for a finite field.", "Cell 3 gave no response to a field. Its gap in r²SCAN is under 0.25 eV, which is too narrow for a finite field.", "HSE06's highest filled and lowest empty levels at Γ, which may be a defect's, lie 0.25, 1.11, 0.28, 0.65 eV apart in the cells. It puts the six levels on each side of the gap 0.32 eV further apart, on average, than r²SCAN does.", "The cells' own indices are 4.038, 3.807, 4.362, 4.057, and those cells' mean density is 5.172 g/cm³.", "These cells' mean spectrum absorbs at the index's wavelength (α is about 30,000 cm⁻¹), so that figure is the real part."]}, "run_times": ["melt and quench on a learned NEP in LAMMPS, and an anneal on PET-MAD-S 1.6, 6 runs (100 atoms): 645 to 1,289 s each on 4 vCPUs (AMD EPYC, Intel Xeon).", "r²SCAN+rVV10 relaxation in VASP, 6 runs (100 atoms): 1,452 to 3,169 s each on 16 vCPUs (AMD EPYC, Intel Xeon).", "r²SCAN response to a field in VASP, with no result, 2 runs: 108 to 248 s each on 16 vCPUs (AMD EPYC).", "r²SCAN+rVV10 elastic constants in VASP, 6 runs (100 atoms): 1,220 to 1,655 s each on 16 vCPUs (AMD EPYC, Intel Xeon).", "HSE06 levels in VASP, 4 runs (100 atoms): 247 to 334 s each on 16 vCPUs (AMD EPYC).", "r²SCAN optical spectrum in VASP, 4 runs (100 atoms): 827 to 1,310 s each on 16 vCPUs (AMD EPYC).", "r²SCAN response to a field in VASP, 2 runs (100 atoms): 1,619 to 3,864 s each on 16 vCPUs (Intel Xeon).", "r²SCAN+rVV10 force constants in VASP, 2 runs (100 atoms): 648 to 854 s each on 16 vCPUs (AMD EPYC, Intel Xeon)."]}